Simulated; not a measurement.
{"formula": "BaSr2TeO6", "space_group": "R-3", "property": "band gap", "method": {"name": "HSE06, without phonons or spin–orbit coupling, but for the values that name the coupling", "program": "dft", "known_error": "In our tests on crystals other than halides to which it gave 4 to 6 eV, HSE06 missed 14 measured band gaps by 0.4 eV on average, nearly always too narrow, and 28 edges of absorption by as much, either way."}, "notes": ["The change that spin–orbit coupling makes to the gap is from HSE06 made self-consistent with it.", "Coordinates of k are in the reciprocal axes of the conventional cell."], "values": {"band_gap_eV": 4.99, "gap_type": "indirect", "valence_top_at": "zone-boundary point k = (0.5, 0, 0.5)", "conduction_bottom_at": "Γ", "least_direct_gap_eV": 5.39, "least_direct_gap_at": "Γ", "band_gap_with_spin_orbit_eV": 4.98, "least_direct_gap_with_spin_orbit_eV": 5.4}, "measured": ["Measured on BaSr2TeO6 (phase not stated): optical gap 5.17 eV (powder, doped with Dy3+, x = 0.06, diffuse reflectance Tauc plot).", "Measured on BaSr2TeO6 (phase not stated): optical gap 5.11 eV (powder, doped with Dy3+, x = 0.04, diffuse reflectance Tauc plot).", "Measured on BaSr2TeO6 (phase not stated): optical gap 5.16 eV (powder, doped with Dy3+, x = 0.02, diffuse reflectance Tauc plot)."], "structure": {"cell": {"a": 6.234, "c": 14.43}, "sites": [["Ba", "3a", 0, 0, 0], ["Sr", "6c", 0, 0, 0.2692], ["Te", "3b", 0, 0, 0.5], ["O", "18f", 0.0247, 0.2636, 0.5789]], "relaxed_in": "r²SCAN", "starting_structure": "a calculated one from the Open Quantum Materials Database"}, "ground_state": {"method": "r²SCAN", "program": "dft", "energy_above_hull_meV_per_atom": 97, "band_gap_eV": 3.95, "band_gap_with_spin_orbit_eV": 3.96, "magnetic_order": "none"}, "run_times": {"this_property": ["HSE06 single point with band energies, 2 runs (10 atoms, 3×3×3 k-mesh): 13 s (bands at 5 k-points) and 14 s (bands at 1 k-point) on 16 vCPUs (Intel Xeon).", "HSE06+SOC single point with band energies (10 atoms, 3×3×3 k-mesh, bands at 1 k-point): 78 s on 16 vCPUs (Intel Xeon).", "Together these used 28 vCPU-minutes."]}}